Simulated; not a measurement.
{"material": "amorphous Si₇₆B₂₄ oxide", "nominal_atomic_percent": {"B": 8.33, "O": 65.28, "Si": 26.39}, "how_its_cells_were_made": "The learned potential PET-MAD-S 1.6 cooled 6 melts of about 98 atoms (starting temperature 4500 K) at 120 K/ps, with its pressure corrected to DFT's, to 45% of their starting temperature, and then to 300 K in a few ps. VASP, in r²SCAN+rVV10 without spin, then relaxed each glass's atoms and volume at 0 K. Springs kept the hot anions from pairing. So fast a quench leaves more disorder than a real glass has, and the composition may really crystallise or unmix.", "cell": "Number 2 of 6. One cell's values scatter about the glass's.", "atoms_in_the_cell": {"B": 8, "O": 64, "Si": 26}, "structure": {"method": "A learned potential's quench, last relaxed in r²SCAN+rVV10 by our DFT code.", "cubic_cell_side_angstrom": 11.035, "positions_angstrom": {"B": [[6.81, 3.2, 9.48], [7.05, 9.16, 7.96], [2.67, 2.73, 8.1], [10.33, 2.11, 0.58], [1.97, 4.88, 3.51], [6.65, 8.87, 4.46], [4.04, 4.9, 7.37], [10.52, 5.65, 3.14]], "O": [[10.49, 7.52, 6.94], [2.96, 3.4, 9.25], [7.72, 5.05, 3.88], [8.83, 5.49, 6.77], [3.25, 1.53, 7.91], [4.77, 0.44, 3.76], [9.77, 4.55, 2.43], [3.07, 5.08, 2.74], [2.68, 8.0, 7.41], [4.39, 2.86, 2.31], [4.2, 0.42, 1.27], [10.85, 1.16, 5.73], [9.32, 1.32, 1.02], [8.04, 5.17, 0.5], [7.51, 7.79, 4.57], [1.46, 10.35, 1.34], [4.94, 0.54, 9.89], [1.54, 10.21, 6.31], [5.5, 8.82, 3.71], [3.9, 7.95, 9.86], [10.0, 9.68, 5.62], [8.1, 8.55, 7.32], [1.79, 3.19, 7.15], [5.61, 9.43, 0.2], [10.37, 7.97, 10.0], [10.49, 5.6, 8.75], [0.57, 10.54, 3.83], [5.66, 3.78, 10.18], [10.22, 9.83, 8.16], [4.34, 5.41, 8.61], [6.71, 10.44, 7.65], [5.64, 5.13, 1.85], [9.72, 6.64, 3.58], [9.22, 2.84, 4.42], [3.61, 10.17, 8.15], [3.61, 4.66, 0.29], [1.53, 9.13, 9.38], [6.89, 10.04, 5.12], [2.0, 4.09, 4.61], [5.73, 1.33, 6.13], [7.69, 4.21, 8.83], [0.6, 1.74, 0.6], [1.66, 6.62, 9.63], [7.68, 2.88, 2.2], [6.31, 2.31, 8.43], [10.05, 3.37, 0.11], [2.42, 1.16, 2.97], [4.58, 3.73, 6.87], [7.58, 2.49, 10.48], [2.33, 0.52, 10.13], [0.8, 5.57, 3.19], [6.05, 6.86, 10.91], [0.38, 5.23, 6.25], [10.84, 10.65, 10.46], [4.03, 9.64, 5.67], [9.46, 3.01, 7.08], [7.06, 3.62, 6.29], [3.01, 5.43, 6.65], [6.74, 0.62, 1.01], [7.45, 7.01, 2.13], [10.68, 5.85, 0.33], [6.34, 8.44, 8.86], [2.98, 9.6, 3.29], [8.29, 0.91, 6.04]], "Si": [[7.77, 1.85, 0.87], [4.0, 1.31, 2.61], [5.46, 8.19, 10.19], [10.31, 5.95, 7.18], [1.11, 0.29, 0.1], [9.57, 4.75, 0.69], [1.84, 10.67, 2.86], [4.19, 4.4, 1.78], [5.87, 2.73, 6.96], [6.88, 0.17, 6.23], [5.41, 11.03, 0.31], [8.46, 3.72, 3.33], [9.46, 1.98, 5.83], [3.56, 0.45, 9.07], [6.74, 6.02, 1.04], [2.92, 9.52, 6.84], [9.64, 8.89, 6.97], [0.06, 6.51, 9.94], [8.05, 6.64, 3.58], [1.79, 4.47, 6.18], [10.98, 9.38, 9.49], [2.52, 7.88, 9.04], [4.19, 4.31, 9.85], [0.25, 10.66, 5.41], [8.23, 4.08, 7.33], [4.35, 9.92, 4.11]]}}, "density": {"method": "The volume that VASP's r²SCAN+rVV10 gave after the learned potential's quench.", "known_error": "It was 4% from the measured density (root mean square) in 45 oxide glasses and dense films.", "g_per_cm3": 2.27}, "thermal_conductivity": {"method": "Calculated by the harmonic theory of Allen and Feldman, in r²SCAN+rVV10 without spin, by our plane-wave PAW DFT code. That relaxed the cell's atoms again at its volume, to 0.003 eV/Å, and found its force constants by perturbation theory, at 500 eV and Γ. They were interpolated to 4×4×4 wavevectors, with the long-ranged forces of the Born charges. A mode's diffusivity sums its couplings to the others by the heat flux, and we gave that sum's delta function a Gaussian's standard deviation of 1.7 meV, which is four spacings of the lower half of the modes. The modes have Bose–Einstein statistics, and the structure is frozen at every temperature. Anharmonicity, the long free paths of sound waves, any electrons' heat and a film's interfaces are left out.", "known_error": "It usually reads low, and it failed its check on films. For about 55 bulk oxide glasses at room temperature, it gave a median 0.8 of the measured value, and 0.65 to 1.1 for eight in ten. About a quarter of those were measured as diffusivities, which we multiplied by our own heat capacities. For 19 oxide and nitride films the median was 0.8 too, but that range was 0.5 to 1.6, and it predicted the changes between one laboratory's films no better than assuming none. In–Zn and In–Ga–Zn oxides read 0.45 to 0.75, and no oxide of Hf or Zr could be checked. Other temperatures are nearly unchecked, and the cold values can be much lower still, as Si₃N₄'s was at 100 K.", "at_300_k_w_per_m_k": 0.875, "along_x_y_and_z_at_300_k_w_per_m_k": [0.984, 0.808, 0.833], "by_temperature_w_per_m_k": {"100 K": 0.416, "150 K": 0.59, "200 K": 0.714, "250 K": 0.805, "300 K": 0.875, "400 K": 0.973, "500 K": 1.04, "600 K": 1.08}}, "dielectric_response": {"method": "Perturbation theory in r²SCAN+rVV10 by our DFT code, on a shifted 2×2×2 mesh, with the ions' part from the harmonic modes at Γ. One soft mode can dominate that part in a cell.", "known_error": "These weren't themselves checked against measurements. In 356 oxide cells both constants were a median 2% above those of a method in VASP, whose static constant erred by about 25% against measured oxides. That one was 1.6 to 1.8 times too high for five of nine films with much La or Zr, and only 0.4 to 0.6 of the four highest measured constants, those of Nb₂O₅, SrTa₂O₆, LaLuO₃ and a bismuth borate.", "electronic_dielectric_constant": 2.22, "static_dielectric_constant": 4.02, "mean_born_charges_e": {"B": 2.29, "O": -1.6, "Si": 3.23}}, "run_times": ["r²SCAN+rVV10 relaxation, perturbation theory with a field and Allen–Feldman sums in our DFT code (98 atoms): 373 s on 16 vCPUs (AMD EPYC)."]}